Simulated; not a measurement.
{"fragment": "SiCl2N(CH3)2", "formula": "SiC2H6NCl2", "face": "CsCl-type RuSi(110)", "about": "Part of a network of reactions for the thermal atomic layer deposition of RuSi on itself. The slab was cut from the crystal at rev-vdW-DF2's lattice (a = 2.931 Å), and is 6.3 Å thick, with its lowest 50% of atoms held and Ru and Si outermost. In rev-vdW-DF2 it had the lowest surface energy of 8 endings of 5 low-index faces that aren't polar, each in its smallest cell, at chemical potentials midway between those of the film's equilibria with its two neighbouring solids. In rev-vdW-DF2's tests of this slab with Cl, CO and an adatom, a finer k-mesh than the energies' moved an energy of adsorption by up to 0.03 eV (1.5%), a wider cell (where the site was the same) by 0.02 eV (1.1%), and more held layers by 0.04 eV (2.2%), where the percentages are of those energies' mean size. The film is taken to be this form of the crystal, though it may grow in another, or be amorphous.", "method": "Plane-wave PAW DFT. rev-vdW-DF2 made the structures and vibrations, from starts that learned potentials proposed, and r²SCAN+rVV10, optB88-vdW and RPBE are single points on those structures. optB88-vdW is close kin to rev-vdW-DF2, so their agreement shows little, and RPBE has no dispersion, so it binds large fragments too weakly. A star marks what is adsorbed. Each fragment is alone in its cell on a clean face, where a film that grows is crowded and rough. Energies are electronic, with no zero-point energy unless they say so. The slab is Ru32Si32, with its lowest 32 atoms held, in a cell of 0.97 nm² by 22.5 Å, with a dipole correction. Its k-mesh is 2×2 shifted for structures and 3×3 for energies, which are extrapolated from a Gaussian smearing of 0.2 eV. Each energy had a search for lower electronic states. rev-vdW-DF2's also tested for a magnet, and the other methods have spin only where it found one. Free molecules and solids were relaxed in rev-vdW-DF2 too, in cells and meshes of their own, and each method has one cutoff for them and the slab. Atoms count as bonded within 1.22 times the sum of their covalent radii plus 0.1 Å, and hollows of different stacking aren't told apart. Wavenumbers are with the slab held still, so by the reduced mass the stretch of a bond to one of its atoms is too low, by up to about half where that atom is much the lighter.", "search": "The learned potential PET-MAD relaxed 112 starts, which were made by docking it at random sites. It then tried 96 changes to the lowest. Another learned potential relaxed 144 more starts. DFT relaxed 5 of the proposed structures.", "known_errors": ["Against 9 binding energies of H, O and small molecules on Ru, Rh and Ir, derived from measurements, the mean absolute error was 0.33 eV (29% of the mean size) in rev-vdW-DF2, 0.49 (43%) in r²SCAN+rVV10, 0.33 (29%) in optB88-vdW and 0.29 (25%) in RPBE. In rev-vdW-DF2, all of them were too strong. RPBE's error is mostly that of NH₃ and two alkanes, which it binds too weakly or not at all. In rev-vdW-DF2, 7 differences between them of over 0.2 eV (0.61 on average) were 25% off, and 100% had the right sign. So rev-vdW-DF2 missed our pass mark (0.2 eV and 25%, with differences under 50% off and 85% right in sign). Trends between faces are barely tested. No measured case had a halogen, a precursor or a large ligand, or was on Mo or a compound.", "A random 75 early fragments were searched again, about three times as hard and from another seed. In rev-vdW-DF2 that found a state over 0.1 eV lower (3% of a mean formation energy) in 6 of them, by at most 0.8 eV. The larger ones among them had had about 50 to 65 starts on PET-MAD, where later ones have 112."], "formation_energy_eV": {"reaction": "2 CH4(g) + NH3(g) + SiH4(g) + 2 HCl(g) → SiCl2N(CH3)2* + 5.5 H2(g)", "rev-vdW-DF2": -1.97, "r²SCAN+rVV10": -1.91, "optB88-vdW": -2.06, "RPBE": 0.18, "range": "2.24 eV, 146% of their mean size (0.15 eV without RPBE)", "signs": "differ, but only by RPBE's"}, "in_rev-vdW-DF2": {"bonded": "N to 1 Ru; Si to 1 Ru", "bonds_to_the_slab_Å": {"N5–Ru(s)": [2.32], "Si10–Ru(s)": [2.36]}, "own_bonds_Å": {"C1–N5": 1.49, "N5–C6": 1.49, "N5–Si10": 1.87, "Si10–Cl11": 2.11, "Si10–Cl12": 2.11}, "bader_charge_e": -0.02, "bader_charges_e": {"C1": 0.29, "N5": -1.29, "C6": 0.29, "Si10": 2.06, "Cl11": -0.74, "Cl12": -0.74}, "work_function_eV": {"clean": 5.14, "with_it": 4.98}, "d_band_centre_of_the_bonded_atoms_when_clean_eV": -1.33, "largest_move_of_a_slab_atom_Å": 0.16, "wavenumbers_cm-1": "20 60 65 105 120 170 195 201 236 253 302 325 353 393 445 491 495 559 884 991 1074 1094 1134 1199 1388 1414 1420 1431 1442 1448 2920 2924 2989 2990 3032 3034", "poses_and_their_eV_above_it_on_the_structures_mesh": [["N to 1 Ru; Si to 1 Ru", 0.0], ["N to 1 Si; Si to 1 Ru and 1 Si", 0.06], ["N to 1 Si; Si to 1 Ru and 1 Si; Cl to 1 Ru", 0.11]], "structure_Å": "C1 0.00 0.00 2.98; H2 -0.98 0.22 2.55; H3 -0.12 -0.20 4.06; H4 0.65 0.88 2.85; N5 0.64 -1.17 2.31; C6 1.95 -1.36 2.98; H7 2.49 -2.22 2.55; H8 1.80 -1.54 4.06; H9 2.56 -0.46 2.85; Si10 -0.43 -2.70 2.21; Cl11 0.56 -4.12 3.40; Cl12 -2.11 -2.26 3.40; Ru(s) 0.84 -0.89 0.01; Ru(s) -0.83 -3.25 -0.05"}, "run_times": ["a search for a fragment's poses with the learned potential PET-MAD (76 atoms): 318 s on 16 vCPUs (AMD EPYC).", "relaxations with a learned potential, and not DFT (76 atoms): 21 s on one shared H100.", "rev-vdW-DF2 relaxation of a slab, 6 runs (64 to 76 atoms): 22 to 109 s each on 16 vCPUs (AMD EPYC, Intel Xeon).", "rev-vdW-DF2 single point on a slab, with a search for lower electronic states, 4 runs (64 to 76 atoms): 13 to 175 s each on 16 vCPUs (AMD EPYC).", "r²SCAN+rVV10 single point on a slab, with a search for lower electronic states, 2 runs (64 to 76 atoms): 57 to 85 s each on 16 vCPUs (AMD EPYC).", "optB88-vdW single point on a slab, with a search for lower electronic states, 2 runs (64 to 76 atoms): 25 to 36 s each on 16 vCPUs (AMD EPYC).", "RPBE single point on a slab, with a search for lower electronic states, 2 runs (64 to 76 atoms): 15 to 29 s each on 16 vCPUs (AMD EPYC).", "rev-vdW-DF2 force constants of an adsorbate by finite differences in the DFT code, 2 runs (76 atoms): 391 to 486 s each on 16 vCPUs (AMD EPYC)."]}